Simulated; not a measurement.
{"formula": "SrMgF4", "space_group": "I4_1/a", "property": "Bader charges", "method": {"name": "r²SCAN, with Bader's analysis of the density", "program": "our DFT code", "known_error": "In our tests on over 100 crystals, our DFT code's and VASP's mean charges of an element differed by 0.01 e in the median, and by about 0.3 e at most, in perchlorates, where our DFT code's match a calculation with all the electrons."}, "notes": ["A Bader charge is not an oxidation state: in a salt it's usually smaller, and in an alloy it also counts how the atoms share the space.", "Our own script averages the atoms' charges, and gives any maximum of the density on a bond between two like atoms of a non-metal or metalloid to those atoms.", "The remaining notes are on the crystal's structure and ground state.", "The gap of a halide in r²SCAN is typically 25 to 35% too narrow, by our tests."], "caution": "The crystal's structure or ground state is in some doubt; see the notes after the results.", "structure": {"origin_choice": 2, "cell": {"a": 5.425, "c": 11.527}, "sites": [["Sr", "4a", 0, 0.25, 0.125], ["Mg", "4b", 0, 0.25, 0.625], ["F", "16f", 0.166, 0.0026, 0.7108]], "relaxed_in": "r²SCAN", "starting_structure": "a calculated one from the Alexandria database"}, "values": {"mean_charges_e": {"Sr": 1.73, "Mg": 1.79, "F": -0.88}, "mean_basin_volumes_Å3": {"Sr": 15.9, "Mg": 5.0, "F": 16.0}}, "ground_state": {"method": "r²SCAN", "program": "our DFT code", "energy_above_hull_meV_per_atom": 65, "magnetic_order": "none"}, "notes_on_the_results": {"notes": ["The remaining notes are on the crystal's structure and ground state.", "Another structure of this formula, a measured one (COD 2012071) in space group P2_1, lies 49 meV per atom below the crystal."]}, "run_times": {"this_property": ["Our DFT code, r²SCAN single point with Bader charges (12 atoms, 245 k-points): 6 s on 4 vCPUs (AMD EPYC)."]}}